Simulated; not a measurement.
{"formula": "KLiSO4", "space_group": "P31c", "property": "refractive index and optical absorption", "method": {"name": "r²SCAN by independent particles, moved to HSE06's gap, without excitons, local fields, phonons or spin–orbit coupling", "program": "dft", "known_error": "In our tests on 54 crystals with direct gaps over 1.2 eV, it missed the refractive index measured below the gap by 3% on average, while Abbe numbers were about a quarter too high, and absorption near the edge was often only half the measured."}, "notes": ["The onsets share the error of HSE06's gap. In our tests on 19 crystals other than halides to which it gave over 6 eV, HSE06 missed the measured gap, mostly an edge of absorption, by 0.65 eV on average, and was usually too narrow.", "The remaining notes are on the crystal's structure and ground state.", "The gap in r²SCAN is typically 20 to 30% too narrow, by our tests."], "structure": {"cell": {"a": 5.11, "c": 8.706}, "sites": [["K", "2a", 0, 0, 0], ["Li", "2b", "1/3", "2/3", 0.1872], ["S", "2b", "1/3", "2/3", 0.7984], ["O", "2b", "1/3", "2/3", 0.9685], ["O", "6c", 0.0575, 0.3945, 0.7432]], "relaxed_in": "r²SCAN", "starting_structure": "a calculated one from the Materials Project"}, "values": {"refractive_index_at_long_wavelengths": 1.51, "electronic_permittivity": 2.27, "refractive_index_at_589_nm": 1.52, "birefringence_at_long_wavelengths": 0.0, "birefringence_at_589_nm": 0.0, "abbe_number": 87, "onset_of_direct_absorption_at_1_per_μm_eV": 8.83, "onset_above_band_gap_eV": 1.56, "onset_of_direct_absorption_at_10_per_μm_eV": 9.51, "direct_absorption_at_589_nm_per_μm": 0, "efficiency_of_an_ideal_solar_cell_0.5_μm_thick_by_direct_absorption_percent": 0.0}, "measured": ["Measured on LiKSO4 (hexagonal, P63): refractive index 1.4723 (at 589 nm, in the basal plane).", "Measured on LiKSO4 (P63): refractive index 1.4723 (at 589 nm, in the basal plane, 298 K).", "Measured on KLiSO4 (II, P63): size of the birefringence 0.0006 (at 546.1 nm)."], "ground_state": {"method": "r²SCAN", "program": "dft", "energy_above_hull_meV_per_atom": 0, "magnetic_order": "none"}, "notes_on_the_results": {"notes": ["Every transition is moved up by 1.16 eV, which makes the least direct gap 7.27 eV, as in HSE06. That is also its band gap.", "The transition across r²SCAN's least direct gap, at Γ, is forbidden or nearly so: its Kane energy 2|p|²/m is under 0.01 eV. The first transition at that point whose mean Kane energy is 1 eV or more lies 1.92 eV higher.", "Direct absorption that is under 1 per μm, but can still matter in a thick piece, begins at the least direct gap of 7.27 eV.", "The polarisations' onsets lie close together: their spread, from where one reaches 1 per μm to where all do, is 0.01 eV.", "Up to 14 eV, the mean ε₂, smoothed, has peaks of 3.8 at 11.2 eV and 2.6 at 12.5 eV."]}, "run_times": {"this_property": ["HSE06 single point with band energies (14 atoms, 48 k-points, bands at 2 k-points): 31 s on 16 vCPUs (AMD EPYC).", "r²SCAN single point with independent-particle optics, 2 runs (14 atoms, 144 k-points): 15 s (1 k-point for the optics, 30 empty bands) and 3.4 min (46 empty bands) on 4 vCPUs (AMD EPYC).", "Together these used 23 vCPU-minutes."]}}